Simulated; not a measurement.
{"formula": "C16H20F12O4", "space_group": "P-1", "property": "relaxed structure and formation energy", "method": {"name": "r²SCAN+rVV10", "program": "dft", "known_error": "On molecular and organic crystals with hydrogen in our tests, none with a Hubbard U, it put 14 formation energies 0.1 eV per atom below their measured enthalpies, and made volumes 5% too small, on average. Its competing phases and elements may have used any of our builds. Put on one zero, their energies agreed within 0.13 meV per atom in nine of ten, but about one magnetic run in fifty ended in another state."}, "notes": ["The hull is built from a list of measured and predicted phases of these elements, in the same method. Most of those were relaxed by a learned potential and then loosely by DFT, which in a few left the potential's cell as it was.", "The formation energy leaves out zero-point energy, which matters with so much hydrogen.", "The cohesive energy is relative to free atoms, and not to free molecules.", "An organic compound can lie far above the hull and still keep, since its bonds change only over high barriers.", "The groups are judged by their atoms' distances, and leave out bonds to metals.", "A label such as C1 counts that element's sites, in the structure's order.", "The formation energy is relative to graphite, H₂ molecules, O₂ molecules and F₂ molecules.", "Our list of phases has no other structure of this formula, so none was compared.", "In a crystal of molecules, the gap in r²SCAN+rVV10 was typically 35 to 45% narrower than by G₀W₀ in our tests."], "values": {"formation_energy_eV_per_atom": -0.772, "energy_above_hull_meV_per_atom": 273, "cohesive_energy_eV_per_atom": 4.47, "band_gap_eV": 6.84, "gap_is_direct": true, "least_direct_gap_eV": 6.84, "density_g_per_cm3": 1.79, "volume_Å3_per_atom": 9.0, "magnetic_order": "none", "covalent_groups_of_non_metals_per_formula_unit": {"C16H20F12O4": 1}, "dimensions_of_bonding": 0, "is_polar": false, "nearest_neighbours_Å": {"C–H": 1.09, "C–F": 1.34, "C–O": 1.38}, "neighbours": {"C1 and C3": "3 F at 1.34 to 1.35 Å and 1 C at 1.55 Å", "C2": "1 O at 1.41 Å and 3 C (1 at 1.53 and 2 at 1.55 Å)", "C4": "1 H at 1.09 Å, 2 O at 1.38 and 1.45 Å and 1 C at 1.53 Å", "C5 and C7": "2 H at 1.09 Å (106° apart) and 2 C at 1.51 to 1.53 Å (C–C–C 112 to 117°)", "C6": "3 H at 1.09 Å and 1 C at 1.52 Å", "C8": "2 H at 1.10 Å (109° apart), 1 O at 1.44 Å and 1 C at 1.51 Å (O–C–C 107°)", "H1, H2, H3, H4, H5, H6, H7, H8, H9 and H10": "1 C at 1.09 to 1.10 Å", "O1 and O2": "2 C at 1.38 to 1.45 Å (116 to 120° apart)", "F1, F2, F3, F4, F5 and F6": "1 C at 1.34 to 1.35 Å"}, "lowest_mixture_of_other_formulas": [{"formula": "(H3O)(HF)3F", "space_group": "P-1", "share_of_atoms": 0.423, "formation_energy_eV_per_atom": -1.541, "structure_is_from": "the Materials Project"}, {"formula": "C", "share_of_atoms": 0.308}, {"formula": "(H3O)(HF)F", "space_group": "P2_1/c", "share_of_atoms": 0.269, "formation_energy_eV_per_atom": -1.46, "structure_is_from": "the Materials Project"}], "energy_above_that_mixture_meV_per_atom": 273}, "structure": {"cell": {"a": 5.399, "b": 9.457, "c": 9.636, "alpha": 99.64, "beta": 104.06, "gamma": 93.23}, "sites": [["C", "2i", 0.0462, 0.4346, 0.3046], ["C", "2i", 0.0624, 0.3736, 0.1476], ["C", "2i", 0.128, 0.215, 0.1373], ["C", "2i", 0.2313, 0.6156, 0.0906], ["C", "2i", 0.2753, 0.4602, 0.1088], ["C", "2i", 0.3118, 0.142, 0.5474], ["C", "2i", 0.3204, 0.0844, 0.6867], ["C", "2i", 0.4452, 0.8513, 0.1927], ["H", "2i", 0.0694, 0.6557, 0.129], ["H", "2i", 0.1535, 0.0863, 0.4579], ["H", "2i", 0.1487, 0.1075, 0.7243], ["H", "2i", 0.2695, 0.8736, 0.227], ["H", "2i", 0.2877, 0.2566, 0.563], ["H", "2i", 0.3127, 0.4024, 0.0094], ["H", "2i", 0.322, 0.9673, 0.6684], ["H", "2i", 0.438, 0.8934, 0.0927], ["H", "2i", 0.4505, 0.4641, 0.1947], ["H", "2i", 0.4899, 0.1282, 0.5142], ["O", "2i", 0.1888, 0.627, 0.9381], ["O", "2i", 0.4573, 0.6982, 0.1654], ["F", "2i", 0.0241, 0.4308, 0.6866], ["F", "2i", 0.0481, 0.87, 0.8307], ["F", "2i", 0.1272, 0.6438, 0.6538], ["F", "2i", 0.1357, 0.161, -0.0001], ["F", "2i", 0.2729, 0.4405, 0.4011], ["F", "2i", 0.3571, 0.203, 0.2248]], "relaxed_in": "r²SCAN+rVV10", "before_relaxation": {"source": "a measured one from the Crystallography Open Database", "space_group": "P-1", "cell": {"a": 5.564, "b": 9.647, "c": 9.926, "alpha": 100.02, "beta": 105.2, "gamma": 92.98}, "sites": [["C", "2i", 0.0526, 0.4369, 0.2969], ["C", "2i", 0.0662, 0.3771, 0.1451], ["C", "2i", 0.1234, 0.2221, 0.134], ["C", "2i", 0.2287, 0.6123, 0.0887], ["C", "2i", 0.2722, 0.4607, 0.1078], ["C", "2i", 0.3075, 0.1464, 0.558], ["C", "2i", 0.3263, 0.0923, 0.6939], ["C", "2i", 0.4417, 0.8444, 0.1895], ["H", "2i", 0.082, 0.648, 0.124], ["H", "2i", 0.165, 0.096, 0.49], ["H", "2i", 0.174, 0.12, 0.733], ["H", "2i", 0.29, 0.862, 0.22], ["H", "2i", 0.294, 0.253, 0.571], ["H", "2i", 0.302, 0.403, 0.022], ["H", "2i", 0.335, 0.994, 0.674], ["H", "2i", 0.422, 0.883, 0.103], ["H", "2i", 0.424, 0.468, 0.185], ["H", "2i", 0.446, 0.13, 0.522], ["O", "2i", 0.1806, 0.6203, 0.9393], ["O", "2i", 0.453, 0.694, 0.1605], ["F", "2i", 0.0017, 0.4297, 0.6903], ["F", "2i", 0.0447, 0.8603, 0.835], ["F", "2i", 0.1202, 0.6344, 0.665], ["F", "2i", 0.1258, 0.1663, 0.0012], ["F", "2i", 0.2693, 0.4359, 0.3927], ["F", "2i", 0.3472, 0.2084, 0.2184]]}}, "measured": ["Measured at an unlisted temperature: a = 5.564 Å, b = 9.647 Å, c = 9.926 Å, α = 100.02°, β = 105.20° and γ = 92.98° (Petrov and Marshall, Beilstein journal of organic chemistry, 2010; COD 4029767). The relaxed volume is 7.1% smaller. In the measured cell, the relaxed fractional coordinates put every atom but H within 0.17 Å of its measured place, and every H within 0.31 Å. A measured place of H is often rough, above all where it was found with X-rays, which hardly see H and put it too near the atom that it is bonded to."], "notes_on_the_results": {"notes": ["DFT reaches this structure both by itself and after a learned potential has taken the relaxation's first steps. No distortion of lower symmetry was looked for, except any that an order of spins or orbitals brings, so the crystal may be unstable against one.", "Its volume ends 7% smaller than in the measured structure from which it began. The calculation leaves out thermal and zero-point expansion.", "The strongest bonds, judged by their lengths, form separate C₁₆H₂₀O₄F₁₂ groups, and the shortest contact between those is H–H at 2.32 Å. Between atoms other than H it is F–F at 2.76 Å.", "No moments survive from a start with parallel spins.", "The band gap is direct, at Γ."]}, "run_times": {"relaxation_and_ground_state": ["The learned potential PET-MAD, first guess at the structure, which DFT may not use (52 atoms): 22 s on 4 vCPUs (AMD EPYC).", "r²SCAN+rVV10 single point, 2 runs (52 atoms, spin-polarised): 20 s (20 k-points) and 21 s (16 k-points) on 16 vCPUs (Intel Xeon).", "r²SCAN+rVV10 relaxation, 4 runs (52 atoms): from 18 s (16 k-points, 7 steps) to 33 s (84 k-points, 2 steps) on 16 vCPUs (Intel Xeon), summing to 1.7 min.", "r²SCAN+rVV10 single point with band energies, 2 runs (52 atoms, 20 k-points): 17 s (bands at 68 k-points) and 17 s (bands at 15 k-points) on 16 vCPUs (Intel Xeon).", "Together these used 49 vCPU-minutes."]}}